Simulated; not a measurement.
{"formula": "GaAs", "crystal": "GaAs", "space_group": "F-43m", "property": "how much a point defect lowers the lattice thermal conductivity", "of": {"defect": "Cd on Ga's site", "site": "4a (0, 0, 0)", "charge": -1, "unpaired_electrons": 0, "guest's_distance_from_that_site_in_r²SCAN_Å": 0.0, "masses_amu": {"Cd": 112.4, "Ga": 69.7}, "1e20_per_cm3_as_percent_of_the_atoms": 0.23}, "series": ["Defects on Ga's site in GaAs, at a charge of −1, as scatterers of heat", "Cd on Ga's site in GaAs, at each charge, as a scatterer of heat", "Cd on Ga's site in different crystals, at a charge of −1, as a scatterer of heat"], "method": {"programs": "VASP 6.6.1 for the forces, phono3py 4.13 for three-phonon scattering and the Boltzmann equation, FourPhonon 1.3 for four-phonon scattering, and our own scripts for the sum over the three lowest branches, isotope scattering (by Tamura's formula), relaxations, force constants and T-matrix", "steps": ["The defect's spin and starting structure were taken from a separate search of ours in VASP, among several structures. By that search's energies in r²SCAN, set against HSE06's band edges, this is its stable charge for Fermi levels from 0.03 to 1.36 eV above the valence-band top, in a gap of 1.36 eV.", "It was relaxed in r²SCAN in supercells of 64 and 216 sites, and from r²SCAN's structure in HSE06 and in PBEsol in 64, each at that method's own lattice constants, in a uniform background charge. Since one k-point can distort a defect in the small supercell, r²SCAN relaxed it there with 4 symmetric ones, and the force that one alone then leaves was taken out of the other two methods' relaxations. Its distances and stretching constants are given for the large supercell in r²SCAN, and for the small one in the other two.", "In each of those, force constants were calculated for the guest and its first neighbours, and for any far-moved or spin-bearing atoms and their neighbours, by moves of ±0.02 Å, with symmetry used for equivalent atoms. In r²SCAN's small supercell that was done for the nearest 17 atoms, out to about the second neighbours, and every method takes the outer ones' part from there. HSE06 and PBEsol take the change from the small supercell to the large one from r²SCAN. Further out, to about 11 Å, the change in the force constants comes from the defect's strain and the pure crystal's third-order constants.", "Each phonon's rate of scattering is the T-matrix's, which holds to all orders for one defect in an endless crystal (after Mingo and others, 2010). It's averaged over the defect's orientations, multiplied by the concentration, and added to the phonon's other rates. A rate that is given for a frequency is a weighted mean over the phonons within about 12% of it, each scaled to it as the fourth power (or within about 20% and as the square, for the pure crystal's). So near a sharp resonance it can be far from the rate at that very frequency. Mass and bonds interfere, so their separate parts don't add up to the whole. A resonance here is a frequency at which one scattering channel's phase shift rises through an odd multiple of π/2, where that channel scatters as strongly as it can. It may be sharp or very broad, and is counted only if the shift goes on by at least 0.1π before it falls back. The shifts are found with the crystal's spectrum smoothed over about 0.2% of its highest frequency, so a resonance that needs a sharper feature of that spectrum, such as a flat band's edge, isn't counted. In 200 tests on coarser grids of frequencies and wavevectors, 96% gave the same result within 3%. In the others the lowest resonance moved by up to 60%, or was found on only one grid.", "The pure crystal was relaxed in each method, at 0 K and with no thermal expansion. HSE06's was relaxed in r²SCAN with the hybrid's change in the forces and stress added, as found in a supercell of 64 atoms.", "Its harmonic force constants come from moving each atom by ±0.02 Å, in r²SCAN in a supercell of 216 atoms. HSE06's and PBEsol's are those, plus the method's own difference from r²SCAN in 64 atoms. Each supercell has one k-point, away from Γ, and a cutoff of 420 eV. The host's Ga has its d shell in the PAW core. The dipoles' long-range part has VASP's Born charges in PBEsol, and the electronic permittivity in r²SCAN from our DFT code. It's multiplied by 1.01 in HSE06 and 0.88 in PBEsol, as fitted to their distant force constants.", "Its third- and fourth-order constants were fitted to the forces in small, randomly shaken supercells, in r²SCAN and in PBEsol. HSE06 has no fit of its own. It takes r²SCAN's, with the third order multiplied by 1.03, the ratio of the two methods' cubic forces in one shaken supercell.", "The conductivity is the lattice's alone, with three-phonon, four-phonon and natural isotope scattering, and is a mean over directions unless one is named. Relaxation times were summed over a mesh of 29,791 wavevectors, except in the three lowest branches, which our own script summed over 6,000 distinct ones that crowd towards Γ. There the three- and four-phonon rates are interpolated, with the three-phonon ones near Γ calculated on meshes two and four times as fine. For longer waves than were calculated, both are taken to fall as the square of the frequency. What the full solution of the Boltzmann equation adds to the relaxation times' result was taken from a mesh of 9,261 wavevectors, and the tunnelling between branches was added."], "known_error": "This method missed our pass mark against measurements at 300 K. For 11 impurities that give few free carriers, r²SCAN's added thermal resistivity is typically off by a factor of 1.6, either way, where the mark was 1.5. The worst three are off by 2.5 to 3, and the conductivity itself typically by 22%. Of 21 pairs of their samples that differ clearly, 15 are in the right order. A twelfth impurity gave no result. It's much worse for dopants that give free carriers. For five in Si, 3C-SiC and GaN, the measured added resistivity is typically four times r²SCAN's, and can be far more, probably because the carriers' own scattering is left out. So these values aren't those of a crystal with that many free carriers. The change in the force constants is cut off beyond the nearest atoms, in every method alike. Against r²SCAN's own forces for a frozen sound wave, on ten dopants, that put the bonds' part of the scattering off by about 10% in the middle of the acoustic band, and by a typical factor of 1.5 (2.7 at worst) at the lowest frequencies tested, either way. Against published calculations of 12 defects, r²SCAN's added resistivity is within 40% for nine. For three shallow dopants it's about two to four times smaller than theirs, which we haven't explained."}, "results": {"r²SCAN": {"mean_conductivity_at_300_K_without_free_carriers_W_per_m_K": {"pure": 43.2, "1e17 per cm³": 43.1, "1e18 per cm³": 42.6, "1e19 per cm³": 38.9, "1e20 per cm³": 27.7, "1e21 per cm³": 14.5}, "defects_per_cm3_that_lower_it_by": {"a tenth": 1e+19, "half": 2.7e+20}, "with_1e20_defects_per_cm3": {"fall_at_300_K_percent": 36, "added_thermal_resistivity_at_300_K_m_K_per_kW": 13, "conductivity_at_300_K_with_part_of_the_scattering_W_per_m_K": {"the change of mass alone": 37.4, "the change of the bonds alone": 31.9}, "other_conductivities_W_per_m_K": {"at 200 K": {"pure": 70.5, "with_defects": 39.8}, "at 400 K": {"pure": 30.7, "with_defects": 21.3}, "at 600 K": {"pure": 19.0, "with_defects": 14.6}, "with boundaries that limit free paths to 20 nm, at 300 K": {"pure": 7.19, "with_defects": 5.74}, "with boundaries that limit free paths to 100 nm, at 300 K": {"pure": 16.6, "with_defects": 11.2}, "with boundaries that limit free paths to 1000 nm, at 300 K": {"pure": 31.2, "with_defects": 19.0}}, "below_which_half_of_the_heat_is_carried_by_relaxation_times_at_300_K": {"frequency_THz": {"pure": 1.8}, "free_path_nm": {"pure": 190}}, "mean_scattering_rates_of_phonons_at_300_K_per_ns": {"0.5 THz": {"by_the_defects": 0.018, "by_their_mass_alone": 0.0043, "by_their_bonds_alone": 0.013, "in_the_pure_crystal": 2.2}, "1 THz": {"by_the_defects": 0.55, "by_their_mass_alone": 0.094, "by_their_bonds_alone": 0.26, "in_the_pure_crystal": 4.8}, "1.5 THz": {"by_the_defects": 32, "by_their_mass_alone": 0.98, "by_their_bonds_alone": 4.6, "in_the_pure_crystal": 9.0}, "2 THz": {"by_the_defects": 61, "by_their_mass_alone": 10, "by_their_bonds_alone": 67, "in_the_pure_crystal": 30}, "3 THz": {"by_the_defects": 41, "by_their_mass_alone": 8.5, "by_their_bonds_alone": 33, "in_the_pure_crystal": 49}, "4 THz": {"by_the_defects": 2.3, "by_their_mass_alone": 1.8, "by_their_bonds_alone": 1.0, "in_the_pure_crystal": 85}}}, "lowest_resonance": {"frequency_THz": 1.7}, "the_guest's_neighbours": [{"to": "4 As", "distance_Å": 2.58, "stretching_constant_eV_per_Å2": 5.5}], "Ga's_neighbours_in_the_pure_crystal": [{"to": "4 As", "distance_Å": 2.46, "stretching_constant_eV_per_Å2": 5.9}], "principal_stiffnesses_against_moving_that_atom_alone_eV_per_Å2": {"Cd": [7.4, 7.4, 7.4], "Ga in the pure crystal": [9.6, 9.6, 9.6]}}, "HSE06": {"mean_conductivity_at_300_K_without_free_carriers_W_per_m_K": {"pure": 46.9, "1e17 per cm³": 46.8, "1e18 per cm³": 46.2, "1e19 per cm³": 42.1, "1e20 per cm³": 29.8, "1e21 per cm³": 15.6}, "defects_per_cm3_that_lower_it_by": {"a tenth": 9.7e+18, "half": 2.6e+20}, "with_1e20_defects_per_cm3": {"fall_at_300_K_percent": 36, "added_thermal_resistivity_at_300_K_m_K_per_kW": 12, "conductivity_at_300_K_with_part_of_the_scattering_W_per_m_K": {"the change of mass alone": 40.4, "the change of the bonds alone": 34.6}, "other_conductivities_W_per_m_K": {"at 200 K": {"pure": 76.5, "with_defects": 42.9}, "at 400 K": {"pure": 33.4, "with_defects": 23.0}, "at 600 K": {"pure": 20.8, "with_defects": 15.8}, "with boundaries that limit free paths to 20 nm, at 300 K": {"pure": 7.42, "with_defects": 5.9}, "with boundaries that limit free paths to 100 nm, at 300 K": {"pure": 17.3, "with_defects": 11.7}, "with boundaries that limit free paths to 1000 nm, at 300 K": {"pure": 33.3, "with_defects": 20.1}}, "below_which_half_of_the_heat_is_carried_by_relaxation_times_at_300_K": {"frequency_THz": {"pure": 1.8}, "free_path_nm": {"pure": 220}}, "mean_scattering_rates_of_phonons_at_300_K_per_ns": {"0.5 THz": {"by_the_defects": 0.017, "by_their_mass_alone": 0.0041, "by_their_bonds_alone": 0.012, "in_the_pure_crystal": 1.9}, "1 THz": {"by_the_defects": 0.49, "by_their_mass_alone": 0.088, "by_their_bonds_alone": 0.24, "in_the_pure_crystal": 4.4}, "1.5 THz": {"by_the_defects": 21, "by_their_mass_alone": 0.87, "by_their_bonds_alone": 3.5, "in_the_pure_crystal": 7.9}, "2 THz": {"by_the_defects": 66, "by_their_mass_alone": 9.4, "by_their_bonds_alone": 66, "in_the_pure_crystal": 27}, "3 THz": {"by_the_defects": 40, "by_their_mass_alone": 8.7, "by_their_bonds_alone": 32, "in_the_pure_crystal": 50}, "4 THz": {"by_the_defects": 2.2, "by_their_mass_alone": 1.7, "by_their_bonds_alone": 0.99, "in_the_pure_crystal": 70}}}, "lowest_resonance": {"frequency_THz": 1.8}, "the_guest's_neighbours": [{"to": "4 As", "distance_Å": 2.57, "stretching_constant_eV_per_Å2": 5.7}], "Ga's_neighbours_in_the_pure_crystal": [{"to": "4 As", "distance_Å": 2.45, "stretching_constant_eV_per_Å2": 6.1}], "principal_stiffnesses_against_moving_that_atom_alone_eV_per_Å2": {"Cd": [7.6, 7.6, 7.6], "Ga in the pure crystal": [10.0, 10.0, 10.0]}}, "PBEsol": {"mean_conductivity_at_300_K_without_free_carriers_W_per_m_K": {"pure": 36.9, "1e17 per cm³": 36.9, "1e18 per cm³": 36.4, "1e19 per cm³": 33.4, "1e20 per cm³": 24.6, "1e21 per cm³": 13.9}, "defects_per_cm3_that_lower_it_by": {"a tenth": 1.1e+19, "half": 3.6e+20}, "with_1e20_defects_per_cm3": {"fall_at_300_K_percent": 33, "added_thermal_resistivity_at_300_K_m_K_per_kW": 14, "conductivity_at_300_K_with_part_of_the_scattering_W_per_m_K": {"the change of mass alone": 32.4, "the change of the bonds alone": 28.1}, "other_conductivities_W_per_m_K": {"at 200 K": {"pure": 61.0, "with_defects": 36.2}, "at 400 K": {"pure": 26.2, "with_defects": 18.8}, "at 600 K": {"pure": 16.1, "with_defects": 12.6}, "with boundaries that limit free paths to 20 nm, at 300 K": {"pure": 6.14, "with_defects": 5.04}, "with boundaries that limit free paths to 100 nm, at 300 K": {"pure": 13.6, "with_defects": 9.65}, "with boundaries that limit free paths to 1000 nm, at 300 K": {"pure": 25.8, "with_defects": 16.4}}, "below_which_half_of_the_heat_is_carried_by_relaxation_times_at_300_K": {"frequency_THz": {"pure": 1.6}, "free_path_nm": {"pure": 250}}, "mean_scattering_rates_of_phonons_at_300_K_per_ns": {"0.5 THz": {"by_the_defects": 0.023, "by_their_mass_alone": 0.0054, "by_their_bonds_alone": 0.015, "in_the_pure_crystal": 1.9}, "1 THz": {"by_the_defects": 0.85, "by_their_mass_alone": 0.13, "by_their_bonds_alone": 0.36, "in_the_pure_crystal": 5.0}, "1.5 THz": {"by_the_defects": 89, "by_their_mass_alone": 1.8, "by_their_bonds_alone": 14, "in_the_pure_crystal": 11}, "2 THz": {"by_the_defects": 46, "by_their_mass_alone": 13, "by_their_bonds_alone": 50, "in_the_pure_crystal": 44}, "3 THz": {"by_the_defects": 41, "by_their_mass_alone": 8.1, "by_their_bonds_alone": 35, "in_the_pure_crystal": 70}, "4 THz": {"by_the_defects": 3.1, "by_their_mass_alone": 2.4, "by_their_bonds_alone": 1.0, "in_the_pure_crystal": 130}}}, "lowest_resonance": {"frequency_THz": 1.6}, "the_guest's_neighbours": [{"to": "4 As", "distance_Å": 2.56, "stretching_constant_eV_per_Å2": 5.7}], "Ga's_neighbours_in_the_pure_crystal": [{"to": "4 As", "distance_Å": 2.46, "stretching_constant_eV_per_Å2": 5.9}], "principal_stiffnesses_against_moving_that_atom_alone_eV_per_Å2": {"Cd": [7.4, 7.4, 7.4], "Ga in the pure crystal": [9.3, 9.3, 9.3]}}}, "agreement": "At 300 K, 1e20 of these defects per cm³ lower the mean conductivity by 36% in r²SCAN, 36% in HSE06 and 33% in PBEsol. So the methods agree closely on the added resistivity, whose largest value is 1.11 times the smallest. Beside that of the Ga that it replaces, the guest's mean stiffness is 23% lower in r²SCAN, 24% lower in HSE06 and 21% lower in PBEsol. In every method the change of the bonds alone scatters more than that of mass. The lowest resonance is at 1.7 THz in r²SCAN, 1.8 THz in HSE06 and 1.6 THz in PBEsol.", "structure": {"host": {"cell_in_Å": {"r²SCAN": {"a": 5.672}, "HSE06": {"a": 5.667}, "PBEsol": {"a": 5.683}}, "sites_in_r²SCAN": [["Ga", "4a", 0.0, 0.0, 0.0], ["As", "4c", 0.25, 0.25, 0.25]], "starting_structure": "a measured one from the Crystallography Open Database"}, "the_guest's_place_in_r²SCAN_as_fractions_of_the_cell": [0.0, 0.0, 0.0], "nearby_atoms_in_r²SCAN_in_Å_from_the_guest_with_x_along_a_and_y_in_the_plane_of_a_and_b": [["Cd", 0.0, 0.0, 0.0], ["As", 1.49, 1.49, 1.49], ["As", -1.49, -1.49, 1.49], ["As", -1.49, 1.49, -1.49], ["As", 1.49, -1.49, -1.49], ["Ga", 2.85, 2.85, 0.03], ["Ga", -2.85, -2.85, 0.03], ["Ga", -2.85, 0.03, -2.85], ["Ga", -0.03, 2.85, -2.85], ["Ga", 2.85, 0.03, 2.85], ["Ga", -0.03, -2.85, 2.85], ["Ga", 2.85, -2.85, -0.03], ["Ga", 0.03, -2.85, -2.85], ["Ga", 2.85, -0.03, -2.85], ["Ga", -2.85, 2.85, -0.03], ["Ga", -2.85, -0.03, 2.85], ["Ga", 0.03, 2.85, 2.85]]}, "notes": {"on all the methods": ["These values are for this defect alone, spread at random, with no clusters or precipitates. The higher concentrations may be far more than the crystal can dissolve.", "A charged defect comes with free carriers or with other defects that balance its charge, and their own scattering is left out, as is any heat that carriers conduct. For a shallow dopant, the free carriers can scatter more than the dopant does.", "The charge's pull on the ions is included only within the supercell. In 16 tests in r²SCAN, carrying it on to 11 Å by Coulomb's law typically raised the added resistivity by about 10% (from −4 to +21%), so it's probably a little low here, unless other charges screen that pull. The rates at the lowest frequencies typically rose by half, and at most nearly threefold, while some others fell. In 56 more tests it moved the lowest resonance by over 10% in about a tenth, and at most by a factor of two.", "Spin–orbit coupling is left out.", "In r²SCAN, the added resistivity at 1e20 per cm³ changes by 1% without the finest mesh of wavevectors, by relaxation times, and by 1.4% if the second neighbours' own force constants come from the strain alone.", "The pure crystal's own force constants and scattering rates were calculated once beforehand, in 113 core-hours, which the runs below leave out.", "VASP prints its BRMIX warning once in a charged cell's first, rough run, since that starts from neutral atoms' density. That one is harmless."]}, "run_times": ["r²SCAN relaxation in VASP, 2 runs (64 to 216 atoms): 365 to 773 s each on 32 vCPUs (AMD EPYC, Intel Xeon).", "r²SCAN relaxation in VASP (64 atoms): 58 s on 16 vCPUs (AMD EPYC).", "r²SCAN force constants in VASP (64 atoms): 593 s on 16 vCPUs (Intel Xeon).", "the change in the force constants, and the supercell's stability, 4 runs: 1 to 2 s each on 4 vCPUs (AMD EPYC, Intel Xeon).", "r²SCAN force constants in VASP, 2 runs (216 atoms): 1,050 to 1,629 s each on 32 vCPUs (AMD EPYC, Intel Xeon).", "the T-matrix, and the Boltzmann equation in phono3py, 3 runs: 260 to 331 s each on 16 vCPUs (AMD EPYC, Intel Xeon).", "the scattering's phase shifts, for any resonances, 3 runs: 75 to 77 s each on 16 vCPUs (Intel Xeon).", "HSE06 relaxation in VASP (64 atoms): 304 s on 16 vCPUs (AMD EPYC).", "HSE06 force constants in VASP (64 atoms): 1,908 s on 16 vCPUs (AMD EPYC).", "PBEsol relaxation in VASP (64 atoms): 88 s on 16 vCPUs (AMD EPYC).", "PBEsol force constants in VASP (64 atoms): 220 s on 16 vCPUs (AMD EPYC)."]}